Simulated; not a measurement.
{"formula": "Ca2Mg2In2N", "space_group": "I4_1/amd", "property": "surface energy and work function", "of": {"face": "(1 0 1)", "termination": "Mg, with CaN at 0.40 Å, Mg at 0.80 Å and In at 1.16 Å beneath it as cut"}, "method": {"name": "r²SCAN on a slab", "program": "dft", "known_error": "In our r²SCAN tests, work functions were 0.2 eV too low on average and up to 0.7 (37 faces of 16 crystals), and five elements' mean surface energies within 21% of measurement; compounds' are untested."}, "notes": ["The surface stress is rough: in our test on one face of a metal, it went from 0.8 to 1.9 N/m with the mesh and the thickness.", "The cut breaks 6.4 Ca–In (3.32 to 3.36 Å), 3.2 Ca–N (2.44 Å), 3.2 Mg–In (3.11 Å) and 1.6 In–In (3.00 Å) bonds per nm², besides 12.8 Mg–In (3.45 Å) contacts, for the two new faces together.", "The slab is bare and stoichiometric. A learned potential (PET-OMat) chose its cut and starting positions, from which r²SCAN relaxed it. A reconstruction may have been missed, and no other thickness was tried."], "values": {"surface_energy_J_per_m2": 0.74, "work_function_eV": 3.0, "tensile_surface_stress_averaged_over_directions_N_per_m": 1.1, "outer_atoms_move_out_from_slab_middle_A": {"Mg": -0.4}}, "structure": {"origin_choice": 2, "cell": {"a": 4.876, "c": 25.252}, "sites": [["Ca", "8e", 0, 0.25, 0.1263], ["Mg", "8e", 0, 0.25, 0.7916], ["In", "8e", 0, 0.25, 0.2846], ["N", "4a", 0, 0.75, 0.125]], "relaxed_in": "r²SCAN", "starting_structure": "a calculated one, made by putting other elements into a structure from the Materials Project or the Crystallography Open Database and relaxing it with the learned potential PET-OMat", "slab": {"atoms": 42, "thickness_A": 14.4, "surface_cell": {"a": 4.88, "b": 13.09, "gamma": 100.7}}}, "ground_state": {"method": "r²SCAN", "program": "dft", "energy_above_hull_meV_per_atom": 42, "magnetic_order": "none"}, "run_times": {"this_property": ["The learned potential PET-OMat, first guess at the structure, which DFT may not use (14 atoms): 9 s on 4 vCPUs (AMD EPYC).", "The learned potential PET-OMat, screening and relaxations of candidate slabs, 4 runs: from 32 s (at most 112 atoms, 1 face) to 4.1 min (at most 112 atoms, 13 faces) on 16 vCPUs (AMD EPYC), summing to 6.8 min.", "r²SCAN relaxation in a fixed cell, 3 runs (cell with vacuum): from 14 s (14 atoms, 64 k-points, 5 steps) to 2.5 min (70 atoms, 16 k-points, 5 steps) on 16 vCPUs, summing to 5.0 min.", "r²SCAN single point, 6 runs: from 26 s (14 atoms, 144 k-points, cell with vacuum) to 97 s (70 atoms, 36 k-points, cell with vacuum) on 16 vCPUs, summing to 5.5 min.", "Together these used 4.6 vCPU-hours.", "These runs were for 3 cuts of its faces together."]}}